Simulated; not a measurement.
{"formula": "NdPO4", "space_group": "P2_1/c", "property": "the electronic and static permittivities, Born charges and optical vibrations at Γ", "method": {"name": "the dielectric response, starting from the crystal as relaxed in B3LYP", "program": "our DFT code", "run_in": "B3LYP", "as_run": ["Our DFT code calculated the response to a field and the vibrations at Γ by perturbation theory in B3LYP, for the relaxed crystal. The force constants come from a coarser k-mesh than usual, and are corrected by the change that r²SCAN shows between the two."], "by_quantity": ["birefringence: B3LYP, of the electrons alone, at long wavelengths; in size", "refractive index: B3LYP, of the electrons alone, at long wavelengths"], "in_general": "Perturbation theory gives the electronic permittivity and, except in most magnets, the Born charges. Where it can't take the ground state's functional, another stands in. Harmonic vibrations give the ions' part. Against measurements, r²SCAN's electronic permittivity was typically 5% off (HSE06's 2%), at worst 31% high or 66% low, and the top frequency 3%. Across 120 crystals, r²SCAN's static permittivity was typically 4% off below 20, and 21% above. Our DFT code gives the electrons' response and force constants. A repeat uses VASP. Our own scripts take slopes where runs give only forces or Berry phases, impose symmetry and sum rules, find the modes, and apply Gonze and Lee's formulas.", "caveats": ["Our PAW files hold the 4f electrons of Nd in the core, as those of a trivalent ion, so its 4f moments and levels are left out unless a method treats that shell by name."]}, "notes": ["Our DFT code calculated the response to a field and the vibrations at Γ by perturbation theory in B3LYP, for the relaxed crystal. The force constants come from a coarser k-mesh than usual, and are corrected by the change that r²SCAN shows between the two."], "structure": {"cell": {"a": 6.481, "b": 7.046, "c": 8.206, "beta": 125.89}, "sites": [["Nd", "4e", 0.1888, 0.1559, 0.2843], ["P", "4e", 0.3074, 0.6598, 0.1973], ["O", "4e", 0.1191, 0.6706, 0.6184], ["O", "4e", 0.1873, 0.5049, 0.2492], ["O", "4e", 0.338, 0.5997, 0.0321], ["O", "4e", 0.4197, 0.2097, 0.1258]], "relaxed_in": "B3LYP", "starting_structure": "a measured one from the Crystallography Open Database"}, "values": {"electronic_permittivity": 3.13, "static_permittivity": 11.2, "refractive_index": 1.768, "birefringence": 0.066, "lowest_optical_vibration_at_Γ_in_cm⁻¹": 86, "highest_vibration_at_Γ_without_the_longitudinal_shift_in_cm⁻¹": 1090, "highest_vibration_at_Γ_with_the_longitudinal_shift_in_cm⁻¹": 1170}, "notes_on_the_results": {"notes": ["Electronic permittivity ε∞, with the ions held: 3.05 along b, and from 3.05 to 3.28 in the plane of a and c, with a mean of 3.13. Well below the gap and above the vibrations, the mean gives a refractive index of 1.768, and the birefringence is 0.066.", "Born charges in e, as means over directions: Nd +4.05, P +3.60 (principal values +3.27, +3.41 and +4.13), O1 −1.93 (principal values −2.56, −1.72 and −1.51), O2 −1.92 (principal values −2.79, −1.88 and −1.08), O3 −1.92 (principal values −2.72, −1.82 and −1.23), O4 −1.88 (principal values −2.66, −1.90 and −1.07).", "Static permittivity, with the ions free and the cell held: 10.1 along b, and from 10.5 to 12.9 in the plane of a and c, with a mean of 11.2. Of the 8.04 that the ions add to the mean, 1.39 comes from the vibration at 198 cm⁻¹ (kinetic energy 57% O and 37% Nd), 1.19 from that at 161 cm⁻¹ (61% O, 29% Nd and 11% P) and 1.14 from that at 176 cm⁻¹ (67% O and 23% Nd). The lowest vibration that adds 0.1 or more is at 93 cm⁻¹ (85% Nd and 12% O), and adds 0.14. The polar vibrations' mean frequency, weighted by what each adds and taken over inverse squares, is 173 cm⁻¹.", "Optical vibrations at Γ, without the longitudinal shift, run from 86 to 1090 cm⁻¹, and number 69. The lowest one's kinetic energy is 86% Nd and 11% O, and the highest one's 58% O and 42% P. With the field that a long polar wave brings, the highest frequency in any direction is 1170 cm⁻¹."]}, "run_times": {"this_calculation": ["Our DFT code, B3LYP DFPT Γ-point phonons with their ground state (24 atoms, 12 k-points): 24 min on 16 vCPUs (AMD EPYC).", "Our DFT code, r²SCAN DFPT Γ-point phonons with their ground state, 2 runs (24 atoms): 3.5 min (12 k-points) and 9.2 min (36 k-points) on 16 vCPUs (Intel Xeon).", "Our DFT code, B3LYP single point (24 atoms, 8 k-points): 73 s on 16 vCPUs (AMD EPYC).", "Our DFT code, B3LYP DFPT permittivity and Born charges with their ground state (24 atoms, 8 k-points): 2.8 min on 16 vCPUs (AMD EPYC).", "Together these used 11 vCPU-hours."]}}